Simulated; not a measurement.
{"formula": "HfMo2O8", "space_group": "C2/c", "property": "Seebeck coefficient against doping and temperature", "of": {"carriers": "electrons"}, "method": {"name": "Boltzmann equation at a constant relaxation time, on r²SCAN's bands with spin–orbit coupling", "program": "The DFT code and BoltzTraP2 26.3.1"}, "notes": ["BoltzTraP2 interpolated the bands from 146 k-points that symmetry leaves distinct, and misses further points near the edges by about 2 meV.", "Each mass is that of one parabolic band with as many electrons and the same conductivity or Seebeck coefficient.", "The values without an axis are for grains of all orientations side by side. In so low a symmetry the axes are the conductivity's principal ones, which are found anew at each doping and temperature.", "While one sign of carrier conducts, the coefficient depends on how the relaxation time changes with energy, and not on its length. The second set of values has scattering in proportion to the density of states, which in doped crystals missed measurements by more, nearly always falling short, and sometimes had the wrong sign.", "The highest power factor is sought among the dopings of 10¹⁷ to 10²¹ per cm³ that give the coefficient the carriers' own sign, and leave the Fermi level within 0.5 eV of the gap.", "Doping only moves the Fermi level in the static crystal's bands, which is crude at 10²¹ per cm³. Phonon drag and polarons are left out, and whether the crystal can be so doped or so heated isn't calculated.", "The remaining notes are on the crystal's structure and ground state.", "In a wide-gap oxide of Ti, V, Nb, Ta, Mo or W, the gap in r²SCAN is typically 0 to 15% below the measured edge of absorption, by our tests."], "caution": "Some of these results are doubtful; see the notes after them.", "values": {"net_doping_per_cm3": [1e+18, 1e+19, 1e+20, 1e+21], "seebeck_coefficient_microvolt_per_K": {"300 K": [-584, -387, -203, -77], "600 K": [-697, -499, -305, -136], "900 K": [-758, -560, -363, -177]}, "seebeck_coefficient_with_scattering_by_density_of_states_microvolt_per_K": {"300 K": [-511, -315, -132, -9], "600 K": [-612, -414, -220, -53], "900 K": [-676, -478, -282, -98]}, "seebeck_coefficient_by_axis_microvolt_per_K": {"best conducting": {"300 K": [-583, -386, -201, -78], "600 K": [-695, -497, -303, -138], "900 K": [-757, -558, -362, -177]}, "second": {"300 K": [-592, -395, -211, -77], "600 K": [-706, -508, -313, -132], "900 K": [-762, -564, -367, -178]}, "third": {"300 K": [-578, -381, -196, -75], "600 K": [-692, -494, -301, -134], "900 K": [-756, -558, -362, -177]}}, "conductivity_over_relaxation_time_1e18_per_ohm_m_s": {"300 K": [0.014, 0.14, 1.4, 9.9], "600 K": [0.01, 0.1, 0.98, 7.7], "900 K": [0.0071, 0.071, 0.7, 5.9]}, "conductivity_over_relaxation_time_by_axis_1e18_per_ohm_m_s": {"best conducting": {"300 K": [0.022, 0.22, 2.1, 15], "600 K": [0.016, 0.16, 1.5, 12], "900 K": [0.011, 0.11, 1.1, 9.1]}, "second": {"300 K": [0.011, 0.11, 1.0, 8.1], "600 K": [0.0081, 0.081, 0.79, 6.3], "900 K": [0.0059, 0.059, 0.58, 4.8]}, "third": {"300 K": [0.0097, 0.096, 0.91, 6.1], "600 K": [0.0066, 0.066, 0.63, 4.8], "900 K": [0.0046, 0.045, 0.44, 3.7]}}, "fermi_level_above_the_conduction_band_bottom_eV": {"300 K": [-0.11, -0.05, 0.02, 0.13], "600 K": [-0.29, -0.17, -0.05, 0.1], "900 K": [-0.51, -0.33, -0.15, 0.05]}, "conductivity_mass_in_electron_masses": {"300 K": [2.0, 2.0, 2.1, 2.9], "600 K": [2.8, 2.8, 2.9, 3.7], "900 K": [4.0, 4.0, 4.0, 4.8]}, "seebeck_mass_in_electron_masses": {"300 K": [2.0, 2.0, 2.1, 2.7], "600 K": [2.4, 2.4, 2.5, 2.6], "900 K": [2.6, 2.6, 2.6, 2.6]}, "highest_power_factor_over_relaxation_time_1e10_W_per_m_K2_s": {"300 K": 6.6, "600 K": 15, "900 K": 18}, "doping_at_that_power_factor_per_cm3": {"300 K": 4e+20, "600 K": 7e+20, "900 K": 1e+21}, "seebeck_coefficient_at_that_power_factor_microvolt_per_K": {"300 K": -114, "600 K": -163, "900 K": -180}, "gap_of_these_bands_eV": 3.32}, "structure": {"cell": {"a": 11.453, "b": 7.882, "c": 7.444, "beta": 122.28}, "sites": [["Hf", "4e", 0, 0.0192, 0.25], ["Mo", "8f", 0.2179, 0.278, 0.7577], ["O", "8f", 0.0931, 0.1127, 0.58], ["O", "8f", 0.1333, 0.4629, 0.6639], ["O", "8f", 0.1451, 0.2034, 0.2873], ["O", "8f", 0.1534, 0.1644, 0.9381]], "relaxed_in": "r²SCAN", "starting_structure": "a calculated one from the Materials Project"}, "ground_state": {"method": "r²SCAN", "program": "dft", "energy_above_hull_meV_per_atom": 0, "magnetic_order": "none"}, "notes_on_the_results": {"notes": ["The bands have a gap of 3.32 eV, against a gap of 3.32 eV without spin–orbit coupling.", "Within 0.3 eV of their bottom, the conduction bands have minima at Γ (one valley) and at the zone-boundary point k = (0, 0, 0.5) (one valley, 0.21 eV higher). Here k is in the reciprocal axes of the conventional cell. Valleys with a barrier of under 15 meV between them count as one."], "on_the_method": {"known_error": "In our only tests with gaps over 1 eV in r²SCAN, on three oxides and TiCoSb, whose gaps reach 2.2 eV, it fell short of all 14 measured coefficients, typically by a third."}}, "run_times": {"this_property": ["r²SCAN+SOC single point with band energies, 2 runs (22 atoms, 36 k-points): 34 s (bands at 46 k-points) and 65 s (bands at 136 k-points) on 16 vCPUs (AMD EPYC).", "BoltzTraP2, band interpolation and Boltzmann transport (22 atoms, 21 bands, 146 irreducible k-points): 5 s on 4 vCPUs (AMD EPYC).", "BoltzTraP2, band interpolation and search for valleys (22 atoms, 21 bands, 146 irreducible k-points): 2 s on 4 vCPUs (AMD EPYC).", "Together these used 27 vCPU-minutes."]}}